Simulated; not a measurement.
{"formula": "TiCo4Ga", "space_group": "F-43m", "property": "electric field gradients and quadrupole couplings", "method": {"name": "r²SCAN", "program": "dft", "known_error": "In our tests on 74 crystals, none a known magnet or with a U, 83 quadrupole couplings lay typically 10% from the measured ones, but small ones can be far off, and in four salts with nearly degenerate d orbitals Fe's Mössbauer splittings were mostly 1.6 to 3 times too large."}, "notes": ["The gradients are for atoms at rest. Vzz is the tensor's principal value of largest size. A coupling is the size of eQVzz/h, for the isotope's tabulated quadrupole moment Q (Stone, IAEA, INDC(NDS)-0833, 2021).", "The gradients are those of the magnetic state, whose order, uneven filling of the orbitals or slight distortion can give a site a gradient or an asymmetry that the structure's symmetry forbids. Where it makes a site's atoms differ, the largest is given. An NQR line leaves out the hyperfine field of that order, which would split it.", "The remaining notes are on the crystal's structure and ground state.", "r²SCAN puts the magnetic metals Cr, Fe and Co too low in energy beside many of their compounds, so one that has been made can seem unstable, most of all where that element is among its competing phases.", "r²SCAN can give a metal moments that are too large, or that the real one lacks, and can choose the wrong order."], "structure": {"cell": {"a": 6.665}, "sites": [["Ti", "4a", 0, 0, 0], ["Co", "16e", 0.6253, 0.6253, 0.6253], ["Ga", "4c", 0.25, 0.25, 0.25]], "relaxed_in": "r²SCAN", "starting_structure": "a calculated one from the Alexandria database"}, "values": {"sites": {"Ti": {"Vzz_1e21_V_per_m2": 0.0}, "Co": {"Vzz_1e21_V_per_m2": -5.67, "asymmetry": 0.0, "Vzz_axis": "along ⟨111⟩", "isotope": "59Co", "quadrupole_coupling_size_MHz": 57.5, "highest_NQR_line_MHz": 12.3}, "Ga": {"Vzz_1e21_V_per_m2": 0.0}}}, "ground_state": {"method": "r²SCAN", "program": "dft", "energy_above_hull_meV_per_atom": 178, "magnetic_order": "ferrimagnetic"}, "notes_on_the_results": {"notes": ["Among the atoms of Co, Vzz lies along 4 different directions.", "By Löwdin's projections, Co's d orbitals hold 7.77 electrons, and dxy + dx²−y² − (dxz + dyz)/2 − dz² is +0.04, with z along the axis of Vzz. These counts move charge from anions to cations, so they compare only between sites with like neighbours, and to about 0.03 electron. A positive imbalance makes Vzz more positive, but uneven p orbitals, which aren't counted, often outweigh it."]}, "run_times": {"this_property": ["r²SCAN single point with electric field gradients, 2 runs (6 atoms, spin-polarised): 1.9 min (14×14×14 k-mesh) and 3.9 min (17×17×17 k-mesh) on 4 vCPUs (Intel Xeon).", "r²SCAN single point (6 atoms, 12×12×12 k-mesh, spin-polarised): 73 s on 4 vCPUs (Intel Xeon).", "Together these used 28 vCPU-minutes."]}}